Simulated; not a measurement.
{"formula": "Bi2Te3", "space_group": "R-3m", "property": "sound speeds, the Debye temperature, and rough estimates of the thermal conductivity", "method": {"name": "Christoffel's equation for sound, starting from the crystal as relaxed in PBEsol", "program": "dft", "run_in": "PBEsol", "by_quantity": ["Debye temperature, longitudinal speed of sound, transverse speed of sound: PBEsol, from the elastic constants"], "in_general": "The elastic constants, from strained cells in the ground state's own method, give the speeds and the Debye temperature. Cahill's model gives the conductivity of a glass, and Slack's formula a rough one for the crystal, with no scattering calculated and the anharmonicity guessed from Poisson's ratio. In our test on 51 measured crystals, with r²SCAN's elastic constants, Slack's was typically off by a factor of 2.6, either way. The ground state's own program gives the stresses. Our own scripts fit the elastic constants to them, and apply the published formulas.", "caveats": ["PBEsol has no long-range dispersion forces, so any speed that rests on contacts between neutral layers, chains or molecules is unsure."]}, "notes": ["PBEsol has no long-range dispersion forces, so any speed that rests on contacts between neutral layers, chains or molecules is unsure."], "values": {"longitudinal_sound_speed_of_a_polycrystal_in_km/s": 2.81, "shear_sound_speed_of_a_polycrystal_in_km/s": 1.65, "Debye_mean_of_the_sound_speeds_in_km/s": 1.76, "highest_sound_speed_in_any_direction_in_km/s": 3.43, "lowest_sound_speed_in_any_direction_in_km/s": 1.27, "acoustic_impedance_of_a_polycrystal_in_MRayl": 22.2, "Debye_temperature_from_the_elastic_constants_in_K": 162, "least_lattice_thermal_conductivity_at_300_K_by_Cahill's_model_in_W/(m_K)": 0.32, "lattice_thermal_conductivity_at_300_K_by_Slack's_formula_in_W/(m_K)": 3.9}, "structure": {"cell": {"a": 4.377, "c": 30.418}, "sites": [["Bi", "6c", 0, 0, 0.3997], ["Te", "3a", 0, 0, 0], ["Te", "6c", 0, 0, 0.2104]], "relaxed_in": "PBEsol", "starting_structure": "a measured one from the Crystallography Open Database"}, "notes_on_the_results": {"notes": ["Sound, from the elastic constants by the DFT code's PBEsol: in a polycrystal 2.81 km/s lengthwise and 1.65 in shear, from a bulk modulus of 33.9 GPa, a shear modulus of 21.5 GPa and a density of 7.90 g/cm³. Its acoustic impedance is 22.2 MRayl.", "The three waves' speeds in km/s are 3.03, 2.33 and 1.29 along a; 2.26, 1.93 and 1.93 along c. Over all directions they range from 1.27 to 3.43.", "Debye temperature: 162 K, from a mean speed of 1.76 km/s, which is over the single crystal's directions and weights the slowest waves most.", "Cahill's model gives 0.32 W/(m K) at 300 K for the conductivity that its lattice would have as a glass, which is roughly the least that it could have.", "Slack's formula gives 3.9 W/(m K) at 300 K, for 5 atoms in the primitive cell and a Grüneisen parameter of 1.44, which is only guessed from Poisson's ratio, 0.24. No scattering of phonons was calculated."]}, "run_times": {"this_calculation": ["PBEsol relaxation in a fixed cell for the elastic constants, 5 runs (5 atoms, 16×16×16 k-mesh): from 66 s (3 steps) to 3.5 min (4 steps) on 16 vCPUs (Intel Xeon), summing to 8.7 min.", "PBEsol single point for the elastic constants (5 atoms, 16×16×16 k-mesh): 38 s on 16 vCPUs (Intel Xeon).", "Together these used 2.5 vCPU-hours."]}}